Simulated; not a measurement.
{"formula": "Na2BaCeBr8", "space_group": "P2/m", "property": "refractive index and optical absorption", "method": {"name": "r²SCAN+rVV10 by independent particles, moved to HSE06's gap, without excitons, local fields, phonons or spin–orbit coupling", "program": "dft", "known_error": "In our tests on 54 crystals with direct gaps over 1.2 eV, it missed the refractive index measured below the gap by 3% on average, while Abbe numbers were about a quarter too high, and absorption near the edge was often only half the measured."}, "notes": ["The onsets share the error of HSE06's gap. In our three tests on gaps that end in an empty f level, HSE06 without spin–orbit coupling lay 0 to 1.1 eV above the measured optical gap.", "Coordinates of k are in the reciprocal axes of the conventional cell.", "The remaining notes are on the crystal's structure and ground state.", "r²SCAN leaves the 4f electron of trivalent Ce at the Fermi level, which can make an insulator a metal. A partly filled 4f shell has several states in r²SCAN, and a calculation can end in one that is up to 0.1 eV per atom above the lowest."], "caution": "Some of these results are doubtful; see the notes after them.", "structure": {"cell": {"a": 6.721, "b": 9.197, "c": 6.803, "beta": 90.79}, "sites": [["Na", "2i", 0, 0.2404, 0], ["Ba", "1g", 0.5, 0, 0.5], ["Ce", "1h", 0.5, 0.5, 0.5], ["Br", "2m", 0.2382, 0, 0.1261], ["Br", "2n", 0.2552, 0.5, 0.1674], ["Br", "4o", 0.2546, 0.2838, 0.6529]], "relaxed_in": "r²SCAN+rVV10", "starting_structure": "a calculated one from the Alexandria database"}, "values": {"refractive_index_at_long_wavelengths": 1.87, "electronic_permittivity": 3.49, "refractive_index_at_589_nm": 1.95, "refractive_index_at_589_nm_by_polarisation": {"at 18° from a": 1.86, "along b": 1.97, "at 18° from c": 2.02}, "birefringence_at_long_wavelengths": 0.046, "birefringence_at_589_nm": 0.157, "abbe_number": null, "onset_of_direct_absorption_at_1_per_μm_eV": 1.76, "onset_above_band_gap_eV": 0.32, "onset_of_direct_absorption_at_10_per_μm_eV": 2.72, "direct_absorption_at_589_nm_per_μm": 1.5, "efficiency_of_an_ideal_solar_cell_0.5_μm_thick_by_direct_absorption_percent": 21.7}, "ground_state": {"method": "r²SCAN+rVV10", "program": "dft", "energy_above_hull_meV_per_atom": 78, "magnetic_order": "none"}, "notes_on_the_results": {"notes": ["Every transition is moved up by 1.10 eV, which makes the least direct gap 1.44 eV, as in HSE06. That is also its band gap.", "The transition across r²SCAN+rVV10's least direct gap, at the zone-boundary point k = (0, 0.5, 0), is forbidden or nearly so: its Kane energy 2|p|²/m is under 0.01 eV. No transition at that point up to 3.0 eV higher has a mean Kane energy of 1 eV.", "Direct absorption that is under 1 per μm, but can still matter in a thick piece, begins at the least direct gap of 1.44 eV.", "Some polarisation reaches 1 per μm at 1.74 eV, and at 2.02 eV all of them do, a spread of 0.28 eV. The first polarisation lies at 29° from a and the last at 38° from c, 82° apart.", "Up to 8 eV, the mean ε₂, smoothed by 0.1 eV, has peaks of 1.7 at 2.9 eV, 2.1 at 4.9 eV, 3.2 at 6.6 eV and 2.5 at 7.5 eV.", "Light of 589 nm lies above the direct gap, so the index there is the real part of a complex one, which we haven't tested and which can change fast with the wavelength. The mean index rises by 0.1004 from 656 to 486 nm, for an Abbe number of 9.5, which doesn't count, since the crystal absorbs at or near those wavelengths.", "Sunlight (AM1.5G) offers 31.3 mA/cm² above the band gap of 1.44 eV, of which a film 500 nm thick on a mirror, with no reflection at its front, absorbs 20.8. With only the radiative loss of a perfect absorber with that gap, a film's efficiency would be 21.7%. That is as uncertain as the absorption near the edge.", "The shift exceeds the gap that it corrects, so the strength of the absorption near the edge is uncertain. r²SCAN+rVV10 misplaces the f levels of Ce, so the transitions from or to them are unreliable.", "Spin–orbit coupling, which is left out, narrows the least direct gap by 0.17 eV, and may move the onsets by as much. The absorption at 589 nm could then be much stronger.", "The remaining notes are on the crystal's structure and ground state.", "In r²SCAN+rVV10, a gap as narrow as this crystal's is often half the real one, or less.", "Its Ce comes out tetravalent, with no moment, which is doubtful in a compound without N, O, F or Cl: in our tests Ce was trivalent in all 30 such compounds that had a gap and a measured structure, though most of their formulas ask for that. So the real crystal, if it exists, may have moments on Ce, and then a narrower gap or none, whatever the method's usual error."]}, "run_times": {"this_property": ["HSE06 single point (12 atoms, 32 k-points): 69 s on 32 vCPUs (Intel Xeon).", "r²SCAN+rVV10 single point with independent-particle optics (12 atoms, 90 k-points, 137 bands, k·p interpolation between the k-points): 42 s on 16 vCPUs (Intel Xeon).", "r²SCAN+rVV10 single point with independent-particle optics (12 atoms, 90 k-points, 1 k-point for the optics, 34 empty bands): 34 s on 16 vCPUs (Intel Xeon).", "Together these used 57 vCPU-minutes."]}}